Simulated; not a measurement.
{"formula": "Ge2SeS", "space_group": "Pmc2_1", "property": "point defect", "of": {"defect": "S vacancy"}, "method": {"name": "r²SCAN+rVV10 supercell at one k-point, searched from several starting structures in PBEsol, corrected for its size, and set against HSE06's band edges", "program": "VASP 6.6.1, with our DFT code for the band edges and the permittivity, and pydefect 0.10.1 for the correction", "known_error": "Seven anion vacancies' levels were 0.6 eV from measured ones on average; formation energies were 0.5 eV off for Schottky and Frenkel pairs, nearly all in halides, and a like calculation of neutral oxygen vacancies was 0.8 eV off."}, "notes": ["Charges from +2 to −4 were calculated, in a supercell of 48 atoms whose images lie 9.7 Å apart. There, at one mean-value k-point, away from Γ, VASP relaxed 19 defect structures with PBEsol, and then, with r²SCAN+rVV10, the best at each charge that the defect held. A relaxation stops, often at its first step in the second functional, once it is predicted to gain under 4 meV more in the first or 8 meV in the second, and that gain is counted. One that runs out of steps may have up to 50 meV left. The size correction (after Kumagai and Oba) uses a static permittivity of 17 to 22 by axis.", "The remaining notes are on the crystal's structure and ground state.", "The gap in r²SCAN+rVV10 is typically 20 to 30% too narrow, by our tests."], "caution": "Some of these results are doubtful; see the notes after them.", "values": {"stable_charges": null, "transition_levels": null, "formation_energy_with_fermi_level_at_valence_band_top_eV": null, "formation_energy_with_fermi_level_in_mid_gap_eV": null}, "structure": {"cell": {"a": 3.703, "b": 4.499, "c": 10.748}, "sites": [["Ge", "2a", 0, 0.1086, 0], ["Ge", "2b", 0.5, 0.3558, 0.2485], ["Se", "2a", 0, 0.2617, 0.7685], ["S", "2b", 0.5, 0.2392, 0.4682]], "relaxed_in": "r²SCAN+rVV10", "starting_structure": "a calculated one from the Materials Project"}, "ground_state": {"method": "r²SCAN+rVV10", "program": "our DFT code", "energy_above_hull_meV_per_atom": 31, "magnetic_order": "none"}, "notes_on_the_results": {"notes": ["The band edges are HSE06's, by our DFT code, 1.6 eV apart. Aligned by the mean electrostatic potential, HSE06's valence-band top lies 0.11 eV below r²SCAN+rVV10's, and its conduction-band bottom 0.21 eV above r²SCAN+rVV10's, whose gap is 1.24 eV with the supercell's settings. Unless it is said below, a deep level stays put while those edges move, so its depth changes by that edge's shift.", "The defect's levels aren't settled, since at a charge of −4 the whole cell rearranged. Started from the same rearrangement, the perfect supercell gains nothing that matters in PBEsol, so the rearrangement is the defect's own, and reaches too far for this cell.", "The study goes on without counting those runs of the defect, so none of the numbers below is settled. That leaves no calculated state at a charge of −4, though one there may be stable. It may lie far lower, so any formation energy below may be far too high, and any charge beyond those that were calculated is a guess. As the Fermi level rises through the gap, the defect's charge goes from +2 to 0, then −1, then −2, then −3. (+2/0) lies 0.50 eV above the valence-band top and 1.05 eV below the conduction-band bottom. It takes more than one electron at once, but there the charge +1 lies 0.04 eV higher, so near that a negative U isn't shown. (0/−1) lies 0.83 eV above the valence-band top and 0.72 eV below the conduction-band bottom. (−1/−2) lies 0.93 eV above the valence-band top and 0.62 eV below the conduction-band bottom. (−2/−3) lies 1.07 eV above the valence-band top and 0.48 eV below the conduction-band bottom.", "At a charge of +2, its 3 nearest Ge (at first 2.42 to 2.45 Å away) move by 0.5 to 0.9 Å outwards. At a charge of 0, its 3 nearest Ge (at first 2.42 to 2.45 Å away) move about 0.35 Å inwards. At a charge of −1, with one unpaired electron and 53% of the atoms' spin on two Ge, one Ge atom nearby moves 2.2 Å, into the empty site, and then has 2 Ge at 2.52 to 2.57 Å and 1 Se at 2.61 Å. At a charge of −2, one Ge atom nearby moves 2.3 Å, into the empty site, and then has 2 Ge at 2.52 to 2.55 Å and 1 Se at 2.69 Å. At a charge of −3, with one unpaired electron and 47% of the atoms' spin on one Ge, one Ge atom nearby moves 2.4 Å, into the empty site, and then has 3 Ge at 2.47 to 2.53 Å.", "Formation energy, not settled: 1.89 eV with the Fermi level in mid-gap (0.89 eV at the valence-band top and 0.07 eV at the conduction-band bottom), under the conditions of growth that favour the defect most, with a chemical potential, counted from the element at 0 K, of −0.60 eV for S, in equilibrium with elemental Ge and solid GeSe from Alexandria. These energies put the crystal 31 meV per atom above its competing phases of other formulas, so it is taken as level with them, which narrows the chemical potentials' range or fixes them.", "At a charge of −1 the defect can capture a hole from the valence-band top, which frees 0.83 eV. Its luminescence isn't settled, since its levels aren't, so these numbers are only for information. The atoms then rearrange, by 21.6 amu^½ Å in mass-weighted distance, and give 0.46 eV to phonons, so the emission peaks at 0.37 eV. Of that relaxation, 0.05 eV is the correction for the cell's size, mostly for the ions' polarisation beyond it. The motion and its forces are only those within the cell. An atom moves by 1.5 Å or more, so that distance is too long if a like site lies nearer. By the forces that set off that motion, the phonons' mean energy is 9 meV, and so the Huang–Rhys factor is 53. That makes the band 0.15 eV wide at half its height in the cold, and 0.37 eV at 300 K. The two states' parabolas cross 0.07 eV up, which is the classical barrier to capture without light. Any error in HSE06's gap passes into these energies.", "At a charge of −4 at least one starting structure didn't settle, or rearranged the whole cell, and is left out. At a charge of −3 the defect has more electrons than its kind usually holds. The extra electrons may be trapped on the host's atoms beside it, and no run shows whether they would be lower if trapped far away.", "These further numbers aren't settled. A state at a charge of −4 isn't counted, since the whole cell rearranged. If it is counted, then by r²SCAN+rVV10's own states, at +2, +1, 0, −1, −2, −3 and −4, (−3/−4) lies 0.46 eV below the conduction-band bottom.", "At a charge of −1, −2 and −3 it has in effect become Ge on S's site beside a vacancy of Ge. No barrier to that change was calculated, so a plain vacancy may persist, with other levels. Only the nearest neighbours are listed, so longer bonds may be left out."]}, "run_times": {"this_property": ["Our DFT code, r²SCAN single point, 2 runs (8 atoms): 10 s (60 k-points) and 10 s (210 k-points) on 4 vCPUs (Intel Xeon 6975P-C).", "Our DFT code, r²SCAN single point with band energies, 5 runs (8 atoms): from 6 s (60 k-points, bands at 10 k-points) to 17 s (60 k-points, bands at 84 k-points) on 4 vCPUs, summing to 50 s.", "Our DFT code, HSE06 single point with band energies (8 atoms, 96 k-points, bands at 4 k-points): 69 s on 16 vCPUs (AMD EPYC).", "Our DFT code, r²SCAN DFPT Γ-point phonons, permittivity and Born charges with their ground state (8 atoms, 120 k-points, 360-point k-mesh for the density and further k-points of its own for the field's response): 1.8 min on 16 vCPUs (AMD EPYC).", "pydefect, finite-size charge corrections, 22 runs: 2 to 4 s each on 4 vCPUs, summing to 48 s.", "Its runs, timed or not, include those on the perfect crystal, and any on an element, but not those behind its hull of competing phases."]}}